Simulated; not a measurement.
{"formula": "CeRu2Ge2", "space_group": "I4/mmm", "property": "optical response and colour of a metal", "method": {"name": "r²SCAN", "program": "dft", "known_error": "In our tests on 21 metals, its reflectance near 633 nm missed the measured one by 4 percentage points in the median, but by 19 to 28 in copper, TiN and AuAl₂, and in an earlier test by 38 in VN."}, "notes": ["The spectrum is that of independent particles, without local fields or spin–orbit coupling. The free electrons' damping isn't calculated, but taken as 0.1 eV. The transitions between bands are smeared by 0.1 eV, and their lifetimes, which would smooth peaks and dips, are left out.", "A reflectance is a flat surface's at normal incidence, and the colour is that of its mirror reflection in daylight. They and ε are means over polarisations. The film is free-standing and has that mean ε, and the sunlight is AM1.5G. The sphere is far smaller than the wavelength, and a value for a range is a mean over photon energy.", "These are the figures of the magnetic order that is given, and can change much with that order. The plasma energy and colour can be far off if the moments are false. Correlation, which makes the electrons of a narrow f band heavier, is left out, so the real plasma energies are probably lower. r²SCAN misplaces the f levels of Ce, so the transitions from or to them are unreliable.", "The lowest plasmon is taken as the first energy at which ε₁ rises through zero with an ε₂ under 2, or under 5 if that zero is sharp. The strongest peak of energy loss can lie far higher. Over 8 eV ε₁ often grazes zero, so the plasmon can be many eV wide, and another zero could have counted. Its energy hasn't been tested against measurement.", "The remaining notes are on the crystal's structure and ground state.", "r²SCAN leaves the 4f electron of trivalent Ce at the Fermi level, which can make an insulator a metal. A partly filled 4f shell has several states in r²SCAN, and a calculation can end in one that is up to 0.1 eV per atom above the lowest.", "r²SCAN can give a metal moments that are too large, or that the real one lacks, and can choose the wrong order."], "structure": {"cell": {"a": 4.283, "c": 9.952}, "sites": [["Ce", "2a", 0, 0, 0], ["Ru", "4d", 0, 0.5, 0.25], ["Ge", "4e", 0, 0, 0.3662]], "relaxed_in": "r²SCAN", "starting_structure": "a calculated one from the Materials Project"}, "values": {"unscreened_plasma_energy_of_free_electrons_eV": 3.32, "least_unscreened_plasma_energy_over_polarisations_eV": 2.51, "polarisation_of_plasmon_and_onset": "along c", "lowest_plasmon_eV": 15.38, "interband_onset_eV": null, "reflectance_percent": {"450 nm": 45, "550 nm": 51, "633 nm": 49, "650 nm": 49}, "permittivity_at_633_nm": {"ε1": 5.6, "ε2": 19}, "interband_ε2": {"0.5 eV": 38, "0.75 eV": 39, "1 eV": 35, "1.25 eV": 19, "1.5 eV": 18, "2 eV": 19, "3 eV": 11, "5 eV": 9.5}, "colour_CIELAB": {"L*": 76, "a*": -1, "b*": 5, "C*": 5}, "sunlight_absorbed_by_an_opaque_piece_percent": 48, "daylight_through_a_10_nm_film_percent": 25, "width_of_hyperbolic_range_eV": 0.0, "absorption_of_a_small_sphere_in_water_um2_per_um3": {"400 to 700 nm": 16, "700 to 1350 nm": 6.1}, "mean_interband_ε2_from_800_to_2500_nm": 29}, "ground_state": {"method": "r²SCAN", "program": "dft", "energy_above_hull_meV_per_atom": 0, "magnetic_order": "ferromagnetic"}, "notes_on_the_results": {"notes": ["The free electrons' plasma energy is 3.32 eV (2.5 across c and 4.5 along c). The plasmon is given for light polarised along c, where the crystal conducts best. That polarisation's ε₁ first rises through zero at 1.67 eV, but with an ε₂ of 17 that is too damped to count as a plasmon. The lowest zero that is sharp, or has little loss, is the plasmon at 15.38 eV.", "Up to 8 eV, the mean ε₂ of the transitions between bands has local peaks of 40 at 0.8 eV, 13 at 4.4 eV and 9.4 at 7.4 eV. For light polarised along c, the ε₂ of the transitions between bands is already over 1 at 0.3 eV, the lowest energy that is looked at, so no onset is given. A clear window, in which it stays under 1 just above the plasmon, is looked for only where the plasmon lies under 5 eV.", "Between 0.5 and 5 eV, a small sphere of it in water absorbs with its most prominent peak at 3.56 eV, where its cross-section for each volume is 33 μm² per μm³ and ε is 0.11 + 8.3i for the polarisation that absorbs most. By 5 eV that cross-section has risen further, to 47. The sphere's plasmon needs ε₁ near −3.5 and a small ε₂.", "From 6.67 eV to 7.38 eV, ε₁ is negative for one polarisation and positive for another, and that is the widest of several such stretches. But to count as hyperbolic it has to be larger in size than ε₂ in both, and no such range is 0.05 eV wide. Within that stretch it comes nearest at 7.04 eV, where ε is 0.88 + 8.2i across c and −0.84 + 7.8i along c."]}, "run_times": {"this_property": ["r²SCAN single point with independent-particle optics (5 atoms, 1,024 k-points, 50 empty bands, spin-polarised): 5.7 min on 4 vCPUs (AMD EPYC)."]}}